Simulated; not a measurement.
{"formula": "GdPt2Sn", "space_group": "P6_3/mmc", "property": "plasma frequency and Fermi velocity", "method": {"name": "r²SCAN", "program": "The DFT code and BoltzTraP2 26.3.1", "known_error": "In our tests on 28 metals, its plasma frequencies missed the measured ones by 13% in the median and were mostly too high, most of all in the magnets Fe and FeSn, at 1.7 and 2.6 times the measured."}, "notes": ["BoltzTraP2 interpolated the bands from 680 irreducible k-points. The sums over the Fermi surface are at 300 K, without spin–orbit coupling. The plasma frequency is Drude's, unscreened. All electrons are taken to have one mean free path λ, which isn't calculated. Correlations that make electrons heavier are left out.", "These are the figures of the magnetic order that is given, and can change much with that order.", "The remaining notes are on the crystal's structure and ground state.", "r²SCAN can choose the wrong magnetic order in a metal."], "caution": "The crystal's structure or ground state is in some doubt; see the notes after the results.", "values": {"plasma_frequency_eV": 4.87, "rms_fermi_velocity_1e5_m_per_s": 6.36, "resistivity_times_mean_free_path_1e-16_ohm_m2": 14.4, "lowest_plasma_frequency_eV": 3.44, "highest_plasma_frequency_eV": 5.44, "resistivity_times_mean_free_path_along_best_axis_1e-16_ohm_m2": 11.9, "resistivity_times_mean_free_path_along_worst_axis_1e-16_ohm_m2": 24.4, "spin_polarisation_of_current_percent": -17}, "structure": {"cell": {"a": 4.545, "c": 9.158}, "sites": [["Gd", "2c", "1/3", "2/3", 0.25], ["Pt", "4f", "1/3", "2/3", 0.5878], ["Sn", "2a", 0, 0, 0]], "relaxed_in": "r²SCAN", "starting_structure": "a measured one from the Crystallography Open Database"}, "ground_state": {"method": "r²SCAN", "program": "dft", "energy_above_hull_meV_per_atom": 0, "magnetic_order": "ferromagnetic", "kind_of_order_is_decided_in_this_method": false}, "notes_on_the_results": {"notes": ["The plasma frequency is 5.44 eV in the ab plane and 3.44 along c, with a root mean square of 4.87.", "The resistivity times λ is 11.9 × 10⁻¹⁶ Ω m² in the ab plane and 24.4 along c, with a harmonic mean of 14.4.", "The mean plasma frequency is 3.13 eV for the majority spin and 3.73 eV for the minority spin, which add in squares. In these sums the two spins have 0.23 and 0.23 states per eV and atom, with root-mean-square velocities of 5.82 and 6.83 × 10⁵ m/s. With one relaxation time, the current's spin polarisation is 17%, in favour of the minority spin.", "The remaining notes are on the crystal's structure and ground state.", "Learned potentials relaxed some other structures of this formula and put them higher, and DFT didn't calculate them, so one may still be lower.", "The magnetic order is undecided, since the lowest states are too close to rank with confidence."]}, "run_times": {"this_property": ["r²SCAN single point with band energies, 8 runs (8 atoms, 864 k-points, spin-polarised): from 13 s (bands at 42 k-points) to 37 s (bands at 320 k-points) on 16 vCPUs (AMD EPYC), summing to 3.2 min.", "BoltzTraP2, band interpolation and Boltzmann transport, 4 runs (8 atoms): from 9 s (10 bands, 42 irreducible k-points) to 14 s (12 bands, 680 irreducible k-points) on 4 vCPUs (Intel Xeon), summing to 46 s.", "Together these used 55 vCPU-minutes."]}}